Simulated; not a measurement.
{"material": "amorphous B₄₃P₂₉Si₂₈ oxide", "family": "silicate glasses and oxynitrides", "design": {"base": "B", "second": "Si", "second_percent": 28, "third": "P", "third_percent": 29, "fourth": null, "fourth_percent": 0, "nitrogen": 0}, "nominal_atomic_percent": {"B": 14.68, "O": 65.87, "P": 9.9, "Si": 9.56}, "method": "One cell of this glass, which learned potentials quenched from the melt and DFT then relaxed. One cell's values scatter about the glass's. Springs kept the hot anions from pairing. So fast a quench leaves more disorder than a real glass has, and the composition may really crystallise or unmix. VASP then calculated the cells in r²SCAN+rVV10 at one k-point, without spin. A cell counts as relaxed if no force is over 0.15 eV/Å. A learned potential proposes how the ions follow a strain or a field, and directions in which it slides are pinned. That can leave one cell's modulus a fifth too high. The moduli are Voigt's averages, an upper bound. Neighbours are counted within 1.32 times the cation's usual distance to its three nearest anions, and their means are over the cations. The mean bond length averages each kind of bond's median. The formation energy is from the elements' crystals and molecules, whose runs had their own cutoff and k-meshes, with no correction. The electrons' responses are plain r²SCAN's. The spectrum is of independent electrons on a finer mesh, with the empty bands raised by HSE06's shift. Tauc's line is fitted where α is 30,000 to 200,000 per cm, and no gap is given where it ends well below the cells' lowest transitions. The index is at 633 nm, from ε∞ in a finite field, with that spectrum's dispersion.", "check_against_measurements": {"summary": "Against measurements on dense films and bulk glasses of oxides and oxynitrides, this method's mean error, and its root-mean-square error in a change, were: density 1% low and 5% (45 cases); Young's modulus 18% low and 21% (29 cases); index 1% high and 3% (34 cases); dielectric constant κ 3% low and 37% (76 cases); Tauc gap 13% low and 23% (31 cases, and 1 with no value). Over amorphous materials of all sorts, they were 1% high and 2% for 50 bond lengths, and 1% high and 13% for 53 coordination numbers. No formation energy or thermal conductivity was compared.", "properties": {"density": {"bar": "met", "least_change_taken_as_resolved": "12%"}, "Young's modulus": {"bar": "missed, with an error in a change of 21% (23% among films), against a bar of 11% and 64% for predicting no change", "least_change_taken_as_resolved": "26%"}, "refractive index": {"bar": "missed, with an error in a change of 4.1% among films, against a bar of 3.5% and 19% for predicting no change", "least_change_taken_as_resolved": "7%"}, "dielectric constant κ": {"bar": "missed, with an error in a change of 37% (45% among films), against a bar of 15% and 90% for predicting no change", "least_change_taken_as_resolved": "57%"}, "Tauc gap": {"bar": "missed, with an error in a change of 23%, against a bar of 9% and 39% for predicting no change", "least_change_taken_as_resolved": "26%"}, "mean bond length": {"bar": "missed, with an error in a change of 2.7% among films, against a bar of 2% and 22% for predicting no change", "least_change_taken_as_resolved": "4%"}, "mean coordination number": {"bar": "missed, with an error in a change of 13% (15% among films), against a bar of 10% and 69% for predicting no change", "least_change_taken_as_resolved": "17%"}}}, "atoms_in_the_cell": {"B": 14, "O": 64, "P": 10, "Si": 9}, "density_g_per_cm3": 2.052, "youngs_modulus_gpa": 34.009, "mean_coordination": 3.636, "mean_bond_length_angstrom": 1.507, "formation_energy_ev_per_atom": -2.515, "static_dielectric_constant": 3.716, "refractive_index": 1.453, "tauc_gap_ev": 7.613, "bulk_modulus_gpa": 21.026, "shear_modulus_gpa": 13.82, "electronic_dielectric_constant": 2.09, "hse06_gap_between_levels_at_gamma_ev": 6.515, "failures": [], "structure_from_the_learned_potential": {"cubic_cell_side_angstrom": 11.147, "positions_angstrom": {"B": [[2.146, 1.085, 5.88], [7.434, 6.951, 10.998], [0.127, 2.119, 9.232], [4.386, 8.738, 2.175], [1.634, 10.676, 3.921], [1.259, 3.139, 5.192], [5.375, 2.313, 6.12], [2.649, 8.762, 5.179], [2.365, 5.325, 0.53], [8.543, 11.146, 5.718], [5.977, 0.264, 5.165], [5.097, 10.955, 2.975], [3.766, 1.387, 10.091], [2.877, 3.69, 3.344]], "O": [[5.664, 10.547, 4.137], [0.967, 7.285, 8.242], [8.516, 3.202, 4.448], [2.901, 8.087, 6.167], [10.479, 8.1, 6.029], [3.373, 2.697, 9.493], [1.897, 2.388, 6.16], [10.682, 8.481, 10.011], [9.418, 1.124, 5.895], [7.218, 5.223, 5.037], [5.4, 7.997, 2.861], [2.96, 2.549, 2.607], [1.219, 9.861, 8.425], [0.544, 2.31, 10.517], [6.166, 3.064, 5.236], [5.114, 1.097, 2.593], [6.651, 5.945, 10.571], [10.183, 1.328, 3.484], [3.449, 8.025, 1.543], [3.735, 5.464, 0.556], [5.009, 2.865, 7.279], [7.179, 0.37, 5.724], [5.162, 1.308, 9.589], [8.059, 3.65, 6.901], [8.615, 7.287, 10.436], [0.66, 1.104, 8.474], [10.312, 5.543, 8.204], [9.039, 8.093, 8.21], [1.958, 3.888, 4.313], [8.502, 9.83, 10.054], [8.86, 10.481, 4.247], [2.918, 0.254, 9.445], [8.851, 10.136, 6.664], [10.297, 2.877, 8.666], [2.139, 8.369, 10.397], [10.964, 3.278, 1.651], [4.504, 10.055, 2.115], [2.395, 0.213, 6.953], [5.097, 3.303, 1.288], [0.884, 8.773, 1.553], [4.981, 1.093, 5.668], [3.6, 1.255, 0.35], [1.546, 6.375, 0.771], [6.752, 5.932, 8.027], [0.571, 5.936, 6.207], [9.687, 6.117, 4.76], [0.607, 10.819, 0.081], [7.644, 7.051, 3.316], [2.111, 0.668, 4.609], [1.826, 4.097, 0.319], [3.728, 4.748, 3.07], [5.83, 3.971, 9.448], [0.706, 7.227, 4.033], [7.041, 7.628, 1.016], [8.26, 4.433, 9.513], [10.618, 4.563, 10.623], [0.222, 10.391, 4.381], [1.607, 4.811, 8.245], [1.569, 10.983, 2.468], [2.469, 9.502, 4.125], [7.917, 7.736, 5.837], [11.039, 3.184, 5.177], [5.966, 5.646, 2.105], [10.283, 10.404, 2.136]], "P": [[0.345, 3.55, 0.327], [9.153, 8.589, 9.688], [0.616, 10.325, 1.447], [10.157, 10.925, 3.613], [6.863, 5.087, 9.203], [6.478, 7.064, 2.334], [7.525, 3.756, 5.545], [0.675, 5.827, 7.788], [1.857, 0.129, 8.403], [11.009, 6.904, 5.164]], "Si": [[9.835, 4.332, 9.198], [2.026, 7.913, 0.801], [9.031, 8.585, 6.665], [8.118, 6.532, 4.815], [4.875, 2.74, 8.882], [0.992, 8.518, 9.292], [4.159, 1.993, 1.632], [9.801, 2.24, 4.824], [4.617, 4.763, 1.717]]}}, "structure_relaxed_by_dft": {"cubic_cell_side_angstrom": 11.204, "positions_angstrom": {"B": [[2.227, 1.067, 5.92], [7.549, 6.871, 11.066], [0.174, 2.138, 9.227], [4.41, 8.827, 2.106], [1.702, 10.731, 3.961], [1.295, 3.129, 5.255], [5.426, 2.329, 6.162], [2.548, 8.778, 5.233], [2.376, 5.38, 0.522], [8.588, 0.013, 5.758], [6.022, 0.294, 5.156], [5.097, 11.043, 2.983], [3.786, 1.389, 10.125], [2.863, 3.7, 3.343]], "O": [[5.685, 10.632, 4.138], [0.855, 7.341, 8.297], [8.597, 3.222, 4.528], [2.676, 8.117, 6.255], [10.466, 8.192, 6.057], [3.41, 2.713, 9.522], [1.95, 2.365, 6.203], [10.68, 8.602, 10.061], [9.488, 1.119, 5.96], [7.285, 5.23, 5.119], [5.463, 8.093, 2.738], [2.951, 2.569, 2.586], [1.208, 9.924, 8.476], [0.613, 2.344, 10.502], [6.242, 3.076, 5.293], [5.111, 1.134, 2.606], [6.755, 5.853, 10.676], [10.263, 1.35, 3.559], [3.481, 8.115, 1.46], [3.75, 5.511, 0.549], [5.048, 2.879, 7.32], [7.241, 0.421, 5.678], [5.177, 1.275, 9.604], [8.114, 3.644, 6.967], [8.699, 7.214, 10.436], [0.686, 1.101, 8.483], [10.332, 5.557, 8.211], [9.078, 8.153, 8.257], [1.975, 3.859, 4.348], [8.383, 9.732, 10.179], [8.982, 10.519, 4.302], [2.905, 0.262, 9.495], [8.816, 10.199, 6.719], [10.399, 2.89, 8.656], [2.089, 8.406, 10.423], [11.048, 3.252, 1.576], [4.475, 10.148, 2.139], [2.438, 0.189, 7.003], [5.097, 3.339, 1.294], [0.907, 8.851, 1.554], [5.03, 1.113, 5.699], [3.633, 1.277, 0.331], [1.563, 6.434, 0.791], [6.824, 5.917, 8.137], [0.503, 6.038, 6.224], [9.7, 6.216, 4.774], [0.636, 10.926, 0.133], [7.599, 7.072, 3.385], [2.23, 0.648, 4.647], [1.837, 4.155, 0.284], [3.691, 4.779, 3.056], [5.916, 3.912, 9.506], [0.647, 7.351, 4.064], [7.197, 7.557, 1.032], [8.335, 4.372, 9.556], [10.709, 4.567, 10.619], [0.284, 10.498, 4.446], [1.585, 4.894, 8.214], [1.622, 11.034, 2.507], [2.489, 9.521, 4.164], [7.91, 7.776, 5.9], [11.126, 3.178, 5.279], [5.946, 5.693, 2.132], [10.4, 10.488, 2.204]], "P": [[0.383, 3.561, 0.268], [9.146, 8.582, 9.751], [0.657, 10.406, 1.485], [10.265, 11.003, 3.679], [6.938, 5.035, 9.283], [6.514, 7.089, 2.324], [7.593, 3.766, 5.611], [0.623, 5.895, 7.794], [1.871, 0.118, 8.436], [11.008, 7.012, 5.188]], "Si": [[9.903, 4.327, 9.204], [2.029, 7.978, 0.78], [9.017, 8.649, 6.717], [8.119, 6.574, 4.872], [4.919, 2.726, 8.922], [0.933, 8.58, 9.332], [4.163, 2.018, 1.625], [9.88, 2.253, 4.906], [4.609, 4.799, 1.718]]}}, "run_times": ["melt and quench on the learned potential PET-MAD-S 1.6 (with VASP's single points, to correct its pressure), 6 runs (97 to 99 atoms): 4,687 to 9,972 s each on 4 vCPUs (AMD EPYC).", "r²SCAN+rVV10 relaxation in VASP, 6 runs (97 to 99 atoms): 243 to 1,119 s each on 16 vCPUs (AMD EPYC, Intel Xeon).", "r²SCAN response to a field in VASP, 4 runs (97 to 99 atoms): 962 to 1,673 s each on 16 vCPUs (AMD EPYC).", "r²SCAN response to a field in VASP (again, by damped steps, as the Born charges had missed their sum rule), 2 runs (97 atoms): 2,009 to 2,806 s each on 16 vCPUs (AMD EPYC).", "r²SCAN+rVV10 force constants in VASP, 4 runs (97 to 99 atoms): 542 to 876 s each on 16 vCPUs (AMD EPYC, Intel Xeon).", "r²SCAN+rVV10 elastic constants in VASP, 6 runs (97 to 99 atoms): 725 to 1,118 s each on 16 vCPUs (AMD EPYC).", "HSE06 levels in VASP, 4 runs (97 to 99 atoms): 108 to 166 s each on 16 vCPUs (AMD EPYC, Intel Xeon).", "r²SCAN optical spectrum in VASP, 4 runs (97 to 99 atoms): 370 to 630 s each on 16 vCPUs (AMD EPYC, Intel Xeon)."]}